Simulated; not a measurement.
{"fragment": "Ru(cymene)(tmm)", "formula": "RuC14H20", "covered_by": "H*, 8 in the cell, or 5.0 a nm²", "abbreviations": {"tmm": "trimethylenemethane, C4H6", "cymene": "p-cymene, C10H14"}, "face": "Ru(0001)", "about": "Part of a network of reactions for the thermal atomic layer deposition of Ru on itself. The slab was cut from the crystal at rev-vdW-DF2's lattice (a = 2.711, c = 4.276 Å), and is 6.4 Å thick, with its lowest 50% of atoms held. In rev-vdW-DF2's tests of this slab with Cl, CO and an adatom, a finer k-mesh than the energies' moved an energy of adsorption by up to 0.01 eV (0.5%), a wider cell (where the site was the same) by 0.01 eV (0.6%), and more held layers by 0.07 eV (3.3%), where the percentages are of those energies' mean size.", "method": "Plane-wave PAW DFT in our DFT code. rev-vdW-DF2 made the structures and vibrations, from starts that learned potentials proposed, and r²SCAN+rVV10, optB88-vdW and RPBE are single points on those structures. optB88-vdW is close kin to rev-vdW-DF2, so their agreement shows little. RPBE has no dispersion, so it binds large fragments too weakly, to the slab and to each other. A star marks what is adsorbed. Energies are electronic, with no zero-point energy unless they say so. PET-MAD ran with D3 dispersion. The slab is Ru100, with its lowest 50 atoms held, in a cell of 1.59 nm² by 27.5 Å, with a dipole correction. Its k-mesh is 2×2 shifted for structures and 3×3 shifted for energies, which are extrapolated from a Gaussian smearing of 0.2 eV. Each energy had a search for lower electronic states. rev-vdW-DF2's also tested for a magnet, and the other methods have spin only where it found one. In a bond or a structure the slab's atoms are marked (s) and the layer's (l), and z is from the slab's highest atom under the layer alone. Atoms count as bonded within 1.22 times the sum of their covalent radii plus 0.1 Å, and hollows of different stacking aren't told apart. Wavenumbers are with the slab held still, so by the reduced mass the stretch of a bond to one of its atoms is too low, by up to about half where that atom is much the lighter. The layer is held still too, so the stretch of a heavy atom's bond to one of its light atoms can be several times too low. The layer's copies are spectators, and whatever the equation names is added to them. Every structure has that same count, which stay whole on the slab but are arranged anew, and its energy is taken against the layer alone, as its own search arranged it, which needn't be the lowest way. What is added can squeeze the spectators into the rest of a small cell, which can cost more than on a wide face at this coverage. Only a metal atom that is added, bare or in a complex, may bond to spectators, and not if one of its ligands is their like. Any other bond to one counts as another species, and so as another step. Whether such a layer would form, or last at a process's temperature, isn't tested here.", "the_layer_alone_in_rev-vdW-DF2": {"copies_by_their_bonds": {"H to 3 Ru": 8}}, "known_errors": ["Against 9 binding energies of H, O and small molecules on Ru, Rh and Ir, derived from measurements, the mean absolute error was 0.33 eV (29% of the mean size) in rev-vdW-DF2, 0.49 (43%) in r²SCAN+rVV10, 0.33 (29%) in optB88-vdW and 0.29 (25%) in RPBE. In rev-vdW-DF2, all of them were too strong. RPBE's error is mostly that of NH₃ and two alkanes, which it binds too weakly or not at all. In rev-vdW-DF2, 7 differences between them of over 0.2 eV (0.61 on average) were 25% off, and 100% had the right sign. So rev-vdW-DF2 missed our pass mark (0.2 eV and 25%, with differences under 50% off and 85% right in sign). Trends between faces are barely tested. No measured case had a halogen, a precursor or a large ligand, or was on Mo or a compound.", "In all 26 whole reactions that were checked against tabulated enthalpies (of metal halides, carbonyls and RuO₄), all four methods put the way from the gaseous precursor to the film too far uphill, by a mean 1.6 to 1.9 eV a molecule (47% to 57% of the mean size). Their spread doesn't show this error, and how it's shared among the steps is unknown.", "That check is of clean faces. Among spectators only two values were checked, water's binding among O on Ru and CO's barrier to burning among O on Rh (with 0.44 of a layer, against the measured 0.5), and the mean absolute error was 0.18 eV (20% of the mean size) in rev-vdW-DF2, 0.33 (37%) in r²SCAN+rVV10, 0.18 (21%) in optB88-vdW and 0.27 (30%) in RPBE. These are too few for a pass.", "A lower arrangement may exist. A fragment that is no step's reactant has seldom had such a start.", "Of 161 random states and tops on covered faces, a search twice as long from another seed found one lower by over 0.1 eV for 29 (18%), by 1.12 eV at most, and only a higher one for 25. It found one for 1 of the 2 that had none.", "In 14 random cases with no spin in the narrower cells, VASP's r²SCAN+rVV10 gave the saddles' heights over their two ends within 0.008 eV of this program's on average (1.0% of their mean size), and 0.04 eV at worst."], "search": "The learned potential PET-MAD relaxed 56 starts, and then 32 changes to the lowest. The starts brought the free molecule down onto the layer or into a hole in it, or took its poses from the clean face, so a lower form may lie behind a barrier. Another learned potential relaxed the lowest again. DFT relaxed 6 of the proposed structures.", "reaction": "Ru(cymene)(tmm)(g) → Ru(cymene)(tmm)*", "its_energy_eV": {"covered": {"rev-vdW-DF2": -1.64, "r²SCAN+rVV10": -2.1, "optB88-vdW": -1.6, "RPBE": 1.22, "range": "3.32 eV, 202% of their mean size (0.50 eV without RPBE)", "signs": "differ, but only by RPBE's"}, "clean": {"rev-vdW-DF2": -1.8, "r²SCAN+rVV10": -2.28, "optB88-vdW": -1.74, "RPBE": 1.04}}, "rise_from_the_clean_face_eV": {"rev-vdW-DF2": 0.16, "r²SCAN+rVV10": 0.18, "optB88-vdW": 0.13, "RPBE": 0.19, "range": "0.06 eV, 36% of their mean size (0.05 eV without RPBE)", "signs": "agree"}, "in_rev-vdW-DF2": {"bonded": "C to 1 Ru (×3); H to 1 Ru", "bonded_on_the_clean_face": "C to 1 Ru (×3); H to 1 Ru", "bonds_to_the_slab_Å": {"C16–Ru(s)": [2.32], "C19–Ru(s)": [2.32], "H23–Ru(s)": [1.9], "C32–Ru(s)": [2.32]}, "own_bonds_Å": {"Ru1–C2": 2.19, "Ru1–C5": 2.03, "C2–C5": 1.44, "Ru1–C6": 2.17, "C5–C6": 1.44, "Ru1–C9": 2.17, "C5–C9": 1.44, "Ru1–C16": 2.3, "C12–C16": 1.52, "Ru1–C17": 2.25, "C16–C17": 1.46, "Ru1–C19": 2.32, "C17–C19": 1.46, "Ru1–C21": 2.19, "C19–C21": 1.46, "C21–C22": 1.51, "C22–H23": 1.15, "C22–C24": 1.53, "C22–C28": 1.53, "Ru1–C32": 2.32, "C21–C32": 1.46, "Ru1–C34": 2.26, "C16–C34": 1.46, "C32–C34": 1.46}, "bader_charge_e": -0.01, "bader_charges_e": {"Ru1": 0.68, "C2": -0.14, "C5": -0.07, "C6": -0.14, "C9": -0.14, "C12": 0.03, "C16": -0.14, "C17": -0.13, "C19": -0.18, "C21": -0.09, "C22": 0.06, "C24": 0.02, "C28": 0.02, "C32": -0.18, "C34": -0.14}, "work_function_eV": {"the_layer_alone": 5.3, "with_it": 4.09}, "wavenumbers_cm-1": "41 45 61 77 86 87 108 123 149 154 167 169 172 200 218 245 253 268 301 339 353 363 373 383 387 406 430 438 456 466 476 573 576 638 733 737 748 756 759 773 791 838 855 861 871 884 889 911 922 933 941 948 975 995 1010 1015 1021 1030 1060 1060 1103 1130 1147 1207 1225 1271 1280 1325 1332 1334 1343 1344 1352 1362 1385 1390 1404 1419 1427 1431 1435 1446 1447 1451 1454 2348 2887 2924 2932 2947 2975 2994 2998 3026 3028 3029 3032 3037 3044 3047 3099 3100 3112 3113 3121", "to_the_nearest_spectators_Å": ["H15–H(l) 2.31", "H13–H(l) 2.44", "H23–H(l) 2.78"], "structure_Å": "Ru1 0.00 0.00 4.11; C2 -1.03 0.61 5.94; H3 -1.03 1.69 6.14; H4 -1.98 0.11 6.13; C5 0.19 -0.12 6.13; C6 0.11 -1.49 5.68; H7 -0.82 -2.04 5.84; H8 1.02 -2.09 5.65; C9 1.36 0.58 5.69; H10 1.42 1.66 5.86; H11 2.32 0.06 5.66; C12 2.48 -1.50 2.83; H13 3.40 -0.98 2.51; H14 2.50 -1.57 3.93; H15 2.52 -2.52 2.43; C16 1.25 -0.76 2.33; C17 -0.05 -1.40 2.35; H18 -0.10 -2.48 2.50; C19 -1.31 -0.66 2.32; H20 -2.21 -1.22 2.59; C21 -1.29 0.78 2.53; C22 -2.57 1.56 2.79; H23 -3.07 1.86 1.80; C24 -2.34 2.92 3.45; H25 -3.31 3.42 3.58; H26 -1.73 3.58 2.82; H27 -1.86 2.81 4.43; C28 -3.67 0.74 3.47; H29 -3.34 0.39 4.46; H30 -3.97 -0.12 2.86; H31 -4.56 1.37 3.59; C32 -0.02 1.47 2.32; H33 0.06 2.52 2.60; C34 1.21 0.70 2.34; H35 2.15 1.24 2.50; Ru(s) 1.35 -0.75 0.01; Ru(s) -1.40 -0.77 0.01; Ru(s) -2.74 1.62 -0.06; Ru(s) -0.01 1.63 0.00; H(l) 1.32 -3.91 1.03; H(l) 4.07 0.84 1.03; H(l) -5.41 3.16 1.04"}, "run_times": ["a search for a fragment's layers with the learned potential PET-MAD (138 atoms): 2,236 s on 16 vCPUs (AMD EPYC).", "anneals by molecular dynamics, and relaxations with a learned potential, and not DFT (108 atoms): 97 s on one shared H100.", "relaxations with a learned potential, and not DFT, 2 runs (108 to 143 atoms): 1 to 2 s each on one shared H100.", "rev-vdW-DF2 relaxation of a slab in our DFT code, 11 runs (108 to 143 atoms): 61 to 1,585 s each on 16 vCPUs (AMD EPYC, Intel Xeon).", "rev-vdW-DF2 single point on a slab in our DFT code, with a search for lower electronic states, 4 runs (108 to 143 atoms): 52 to 1,420 s each on 16 vCPUs (AMD EPYC, Intel Xeon).", "a search for a fragment's poses with the learned potential PET-MAD (135 atoms): 1,266 s on 16 vCPUs (AMD EPYC).", "a search for a fragment's poses among spectators with the learned potential PET-MAD (143 atoms): 504 s on 16 vCPUs (AMD EPYC).", "r²SCAN+rVV10 single point on a slab in our DFT code, with a search for lower electronic states, 2 runs (108 to 143 atoms): 416 to 421 s each on 16 vCPUs (AMD EPYC).", "optB88-vdW single point on a slab in our DFT code, with a search for lower electronic states, 2 runs (108 to 143 atoms): 87 to 273 s each on 16 vCPUs (AMD EPYC).", "RPBE single point on a slab in our DFT code, with a search for lower electronic states, 2 runs (108 to 143 atoms): 66 to 446 s each on 16 vCPUs (AMD EPYC, Intel Xeon).", "rev-vdW-DF2 force constants of an adsorbate by finite differences in our DFT code, 6 runs (143 atoms): 1,265 to 5,762 s each on 16 vCPUs (AMD EPYC, Intel Xeon)."]}